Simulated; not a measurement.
{"formula": "RbGaUBr6", "space_group": "P-31c", "property": "Bader charges", "method": {"name": "r²SCAN+U (U = 1 eV on uranium), with Bader's analysis of the density", "program": "our DFT code", "known_error": "In our tests on over 100 crystals, our DFT code's and VASP's mean charges of an element differed by 0.01 e in the median, and by about 0.3 e at most, in perchlorates, where our DFT code's match a calculation with all the electrons."}, "notes": ["A Bader charge is not an oxidation state: in a salt it's usually smaller, and in an alloy it also counts how the atoms share the space.", "Our own script averages the atoms' charges, and gives any maximum of the density on a bond between two like atoms of a non-metal or metalloid to those atoms.", "The values leave out spin–orbit coupling.", "The remaining notes are on the crystal's structure and ground state.", "The ground state's moments on uranium are the spins alone, without the orbital moments that spin–orbit coupling brings. The real moments on uranium, and their order, may be quite different, or they may vanish.", "In our tests on UO₂, CeO₂ and CeF₃, the gap in r²SCAN+U was about 1 to 3 eV too narrow (against the measured gaps in Chen and Kaltsoyannis, J. Phys. Chem. C 126, 11426, 2022; Lukens et al., Chemical Science, 2023; and Itoh et al., Journal of Luminescence, 2009).", "With spin–orbit coupling a gap in r²SCAN+U is usually too narrow, so it needn't be nearer the real one than the gap without.", "r²SCAN+U can choose the wrong magnetic order, or give one to a crystal that really has none."], "caution": "The crystal's structure or ground state is in some doubt; see the notes after the results.", "values": {"mean_charges_e": {"Rb": 0.88, "Ga": 0.71, "U": 2.26, "Br": -0.64}, "mean_basin_volumes_Å3": {"Rb": 30.8, "Ga": 24.5, "U": 20.4, "Br": 43.8}}, "structure": {"cell": {"a": 7.764, "c": 14.138}, "sites": [["Rb", "2b", 0, 0, 0], ["Ga", "2c", "1/3", "2/3", 0.25], ["U", "2d", "2/3", "1/3", 0.25], ["Br", "12i", 0.029, 0.3849, 0.6354]], "relaxed_in": "r²SCAN+U (U = 1 eV on uranium)", "starting_structure": "a calculated one from the Alexandria database"}, "ground_state": {"method": "r²SCAN+U", "program": "our DFT code", "energy_above_hull_meV_per_atom": 107, "magnetic_order": "ferromagnetic", "kind_of_order_is_decided_in_this_method": false}, "notes_on_the_results": {"notes": ["The basins leave out 8% of the cell, where the density is under 0.001 electrons per bohr³.", "The remaining notes are on the crystal's structure and ground state.", "The magnetic order is undecided, since the lowest states are too close to rank with confidence. The spins lie 7.8 Å or more apart and hardly couple, so they would be paramagnetic at all but the lowest temperatures."]}, "run_times": {"this_property": ["Our DFT code, r²SCAN+U single point with Bader charges (18 atoms, 75 k-points, spin-polarised): 42 s on 16 vCPUs (Intel Xeon)."]}}